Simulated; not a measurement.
{"formula": "AgRuTaO6", "space_group": "P312", "property": "magnetic moments under pressure", "method": {"name": "r²SCAN, from cells of slightly less and more volume with the shape and atoms relaxed, at 0 K", "program": "dft", "known_error": "In our tests of r²SCAN on three strongly magnetic metals, the net moment's fall with pressure was within 12% of the measured one in two of them, but three times too small in YFe₂, and in 29 crystals whose d ln m/d ln V was 1 or more, another meta-GGA found no magnetic order in half, and typically differed by a factor of two in the rest."}, "notes": ["The values leave out spin–orbit coupling.", "The remaining notes are on the crystal's structure and ground state.", "Without a U, r²SCAN can turn an insulating oxide or halide with moments into a metal.", "The magnetic orders were compared without spin–orbit coupling, which is strong on Ru, and can change which is lowest.", "r²SCAN can give a metal moments that are too large, or that the real one lacks, and can choose the wrong order."], "caution": "Some of these results are doubtful; see the notes after them.", "values": {"log_moment_slope_with_log_volume": -0.07, "hydrostatic_bulk_modulus_GPa": 93.1}, "structure": {"cell": {"a": 5.18, "c": 4.737}, "sites": [["Ag", "1a", 0, 0, 0], ["Ru", "1d", "1/3", "2/3", 0.5], ["Ta", "1f", "2/3", "1/3", 0.5], ["O", "6l", 0.0065, 0.3716, 0.2741]], "relaxed_in": "r²SCAN", "starting_structure": "a calculated one from the Alexandria database"}, "ground_state": {"method": "r²SCAN", "program": "dft", "energy_above_hull_meV_per_atom": 74, "magnetic_order": "ferromagnetic"}, "notes_on_the_results": {"notes": ["With 2% less and more volume (steps of 0.02 in ln V), and the shape and atoms relaxed, in the same magnetic order, the pressure changes by +2.00 and −1.72 GPa, which is a bulk modulus of 93.1 GPa. Each 1% of volume changes a by 0.14% and c by 0.72%.", "The integral of the spin density's size, which is 0.29 μB per atom, changes by −0.04% when squeezed and by −0.33% when stretched, so d ln m/d ln V is −0.07. The net moment doesn't change.", "In this method a strain lowers the structure's energy, so it is mechanically unstable, and these results are for it with its symmetry kept.", "The remaining notes are on the crystal's structure and ground state.", "The Ru ions lie on a symmetry axis and, by a rough count from the net moment, may have their d level partly filled, and no run started from a Jahn–Teller distortion that alternates from ion to ion. So r²SCAN could have missed a gap that needs such a distortion, or an order of the orbitals or charges."]}, "run_times": {"this_property": ["r²SCAN relaxation in a fixed cell, 5 runs (9 atoms, 1,100 k-points, spin-polarised): from 16 s (2 steps) to 38 s (4 steps) on 16 vCPUs (AMD EPYC), summing to 2.2 min."]}}